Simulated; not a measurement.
{"formula": "Bi3Mn2O7", "space_group": "Cm", "property": "altermagnetism and spin splitting", "method": {"name": "r²SCAN+U (U = 1.7 eV on Mn)", "program": "dft", "known_error": "Its classing of a given order agreed with a second analysis for all 137 antiferromagnets in our tests, and r²SCAN overstated the largest splitting by 40% in the one metal that we set against photoemission (Yang et al., arXiv:2405.12575)."}, "notes": ["These values belong to the calculated collinear order, which may well not be the real one, and another order would have others.", "The remaining notes are on the crystal's structure and ground state.", "In our tests on oxides, the gap in r²SCAN with a U missed measured ones by 0.5 eV on average, and was about as often too wide as too narrow.", "r²SCAN+U can choose the wrong magnetic order, or give one to a crystal that really has none."], "caution": "The crystal's structure or ground state is in some doubt; see the notes after the results.", "structure": {"cell": {"a": 5.565, "b": 21.711, "c": 5.661, "beta": 88.67}, "sites": [["Bi", "2a", 0, 0, 0], ["Bi", "2a", 0.4276, 0, 0.4891], ["Bi", "4b", 0.4421, 0.1817, 0.5949], ["Bi", "4b", 0.4886, 0.3192, 0.0051], ["Mn", "4b", 0.4529, 0.4041, 0.542], ["Mn", "4b", 0.4749, 0.0977, 0.0751], ["O", "2a", 0.3764, 0, 0.1153], ["O", "2a", 1.0434, 0, 0.5953], ["O", "4b", 0.2576, 0.4137, 0.2479], ["O", "4b", 0.1621, 0.3875, 0.7845], ["O", "4b", 0.1707, 0.0948, 0.8973], ["O", "4b", 0.2989, 0.1, 0.3864], ["O", "4b", 0.3755, 0.2058, -0.0231], ["O", "4b", 0.5374, 0.3062, 0.6272]], "relaxed_in": "r²SCAN+U (U = 1.7 eV on Mn)", "starting_structure": "a calculated one from the Materials Project"}, "values": {"is_altermagnet": true, "largest_spin_moment_within_a_sphere_μB": 4.01, "wave_type": "d", "mean_splitting_in_the_top_1_eV_of_filled_states_eV": 0.012, "mean_splitting_in_the_bottom_1_eV_of_empty_states_eV": 0.017, "largest_splitting_in_those_filled_states_eV": 0.051, "is_clearly_below_other_sorts_of_order": false, "best_other_order_less_best_altermagnet_meV_per_magnetic_atom": 0.5}, "ground_state": {"method": "r²SCAN+U", "program": "dft", "energy_above_hull_meV_per_atom": 61, "magnetic_order": "antiferromagnetic"}, "notes_on_the_results": {"notes": ["In the calculated order, spins are parallel out to 3.98 Å, and opposed in all of the Mn1–Mn1 pairs at 4.16 Å and in none of the Mn1–Mn2 pairs at 4.24 Å. An element's sites are numbered as they come in the structure. The real crystal's pattern can be another.", "It is an altermagnet, of d-wave type. No translation or inversion takes one spin's atoms to the other's, but a mirror does. So the two spins' bands are split, with a sign that changes across two surfaces through Γ. Of the orders that were searched, the best that isn't an altermagnet lies within 1 meV per Mn of it, which is too close to rank. That compares the best order of each sort on the structure and k-points of the search's rougher runs, and so leaves out what each gains by relaxing. The two oppose about the same shares of the near pairs of spins, so a list of orders by those shares may show them as one. An order that alternates from cell to cell is no altermagnet. For each of the 5 distinct ways to double the cell, the one that is most like this order was also run, with no atom moved from this order's own relaxed structure. The lowest of those, which alternates across the (010) planes, lies within 1 meV per Mn of it, which is too close to rank. The energy that is given for the best other order counts the lowest of the doubled cells too.", "The splittings leave out spin–orbit coupling, and are between each band and the same band of the other spin at its k-point. A mean splitting is over a mesh of 251 k-points that is skewed to keep off the planes where symmetry allows no splitting. The largest splitting found in the top 1 eV of the filled states is 0.051 eV, between −0.62 and −0.57 eV from the valence top, at a point near k = (0.36, 0.53, −0.19). Bands are paired in order of energy, which understates a splitting where they cross. Here k is in the reciprocal axes of the conventional cell.", "The remaining notes are on the crystal's structure and ground state.", "The crystal's relaxation moved far from the starting structure."]}, "run_times": {"this_property": ["r²SCAN+U single point with band energies (24 atoms, 135 k-points, bands at 125 k-points, spin-polarised): 5.0 min on 16 vCPUs (AMD EPYC).", "r²SCAN+U single point, 6 runs (spin-polarised): from 55 s to 1.8 min (both of those: 48 atoms, 40 k-points) on 16 vCPUs (Intel Xeon), summing to 8.4 min.", "Together these used 3.6 vCPU-hours."]}}